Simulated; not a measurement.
{"material": "A free film of polar orthorhombic (Pca2₁) Hf0.5Zr0.5O2 with (100) faces, 2 layers of cations thick, with its lattice free, bare", "series": ["A free film of polar orthorhombic (Pca2₁) Hf0.5Zr0.5O2 with (100) faces, 2 layers of cations thick, bare. What changes is the strain.", "A free film of polar orthorhombic (Pca2₁) Hf0.5Zr0.5O2 with (100) faces, with its lattice free, bare. What changes is the thickness.", "A free film of a compound in the phase polar orthorhombic (Pca2₁) with (100) faces, 2 layers of cations thick, with its lattice free, bare. What changes is the compound.", "A free film of Hf0.5Zr0.5O2 with faces that come from the fluorite cube's {100}, 2 layers of cations thick, with its lattice free, bare. What changes is the phase and its face."], "method": "Plane-wave PAW DFT in VASP 6.6.1, with static nuclei and a 600 eV cutoff, on a neutral periodic film of Zr2Hf2O8 with 14 Å of vacuum and a dipole correction. It was cut from the crystal's r²SCAN+rVV10 structure (indexed on a cell of 5.248, 5.039 and 5.061 Å at 90.0°, 90.2° and 90.0°), with a face of 5.039 × 5.061 Å at 90.0°. Hf and Zr fill alternate planes, which cross the film. Energies are on a 2×2 k-mesh that is shifted off Γ. Levels are on a 2×2 one with Γ, which can miss a band's edge, and so are HSE06's energies, as differences from r²SCAN+rVV10's. One-shot HSE06 is HSE06's energy and levels on r²SCAN+rVV10's orbitals, without self-consistency. There is no vibrational energy, substrate or electrode. It began as the film that was found at that lattice with the help of the learned potential PET-MAD, whose search is in its own record, and r²SCAN+rVV10 then relaxed its atoms and its face's cell, with steps from PET-MAD. Areas are those before that, and its bonds are compared with the crystal's with that strain undone. Every atom was free, with no symmetry. The other functionals' values are single points on that structure and on its crystal's. By our own marks, a film keeps its phase if at most a twentieth of its middle layers' bonds break, as few are new, and as vectors they lie within 0.35 Å of the crystal's on average. A bond that moves by over 1.2 Å counts as broken.", "known_errors": ["r²SCAN+rVV10's bare surface energies, as means over Wulff shapes, against 17 measured on oxides, nearly all by calorimetry on powders: 28% off on average (our mark is 25%), and 7 are too large in size; the changes between them are 79% off (mark 50%), and 37 of 49 go the right way. This missed our marks. The measurements disagree too: monoclinic ZrO2 has 3.45 J/m² by its heat of solution (Radha et al., 2009), and 1.93 by that of adsorbing water (Drazin and Castro, 2015).", "r²SCAN+rVV10's shifts of the outer atoms, against 18 from diffraction on TiO2, Al2O3, MgO and ZnO: 64% off on average (our mark is 40%), and 12 are too large in size; 16 of 18 have the right sign. This missed our marks.", "The crystals' ionisation energies in HSE06, one-shot or self-consistent, against 9 from photoemission on oxides and GaN: 7% off on average (our mark is 10%), and 3 are too large in size; the changes between them are 71% off (mark 50%), and 24 of 27 go the right way. This missed our marks.", "A search with twice the effort, from another seed, found a lower form, by over 0.02 J/m², in 0 of 40 bare films that keep their phase. The largest gain was 0.00 J/m², or 0% of their mean surface energy.", "The records give the forms so found, but a film with no such start may have missed as much.", "In PBEsol, Quantum ESPRESSO's energies for each area differ from VASP's by 1.1% on average, in 82 of our bare films.", "On average over the 306 of our bare Hf0.5Zr0.5O2 films that had both, one-shot HSE06 differs from self-consistent HSE06 by 0.2% in the energy for each area, +0.05 eV (+0.6%) in the ionisation energy and +0.13 eV (+2.4%) in the gap."], "doubts": ["Some of these results are doubtful; see the notes after them."], "thickness_at_the_crystal's_density_nm": 0.52, "r²SCAN+rVV10_phase": "Of the 14 bonds that its middle has as cut, it has broken 0, and it has made 1 new. As vectors they lie 0.56 Å from the crystal's. The coordination there is 4.9. So it has left its phase, as it was cut.", "energies": {"about": "The film's energy over that of its crystal, for the area of its two faces, so it's their mean.", "excess_energy_J_per_m2": {"r²SCAN+rVV10": 1.067, "r²SCAN": 0.827, "PBEsol": 0.77, "LDA": 1.023, "one-shot HSE06": 0.663, "HSE06": 0.663, "spread_as_percent_of_the_main_value": 38}, "the_compound's_usual_phase": "monoclinic (P2₁/c)", "the_film's_energy_over_that_phase's_crystal_meV_per_cation": {"r²SCAN+rVV10": 888.0, "r²SCAN": 713.0, "PBEsol": 668.0, "LDA": 857.4, "one-shot HSE06": 593.5, "HSE06": 594.6}, "its_own_crystal's_part_of_that_meV_per_cation": {"r²SCAN+rVV10": 38.7, "r²SCAN": 54.6, "PBEsol": 55.2, "LDA": 43.3, "one-shot HSE06": 66.1, "HSE06": 66.5}}, "r²SCAN+rVV10_stress": {"principal_strains_percent": [9.93, -8.47], "energy_gained_by_freeing_the_lattice_meV_per_cation": 452.9}, "r²SCAN+rVV10_polarisation": {"the_crystal's_bound_charge_by_formal_charges": "0.04 e on each face of the cell (3 μC/cm²), positive on the top"}, "levels_eV": {"the_top's_vacuum_over_the_bottom's": {"r²SCAN+rVV10": 0.0, "r²SCAN": 0.0, "PBEsol": 0.0, "LDA": 0.0, "HSE06": 0.0}, "about_the_edges": "Against the vacuum beside each face. The film's own edges are its last filled and first empty levels, wherever in the film they lie.", "the_film's_own_edges": {"r²SCAN+rVV10": {"top": {"ionisation_energy": 8.66, "electron_affinity": 3.35}, "bottom": {"ionisation_energy": 8.66, "electron_affinity": 3.35}, "gap": 5.31}, "one-shot HSE06": {"top": {"ionisation_energy": 9.44, "electron_affinity": 2.85}, "bottom": {"ionisation_energy": 9.44, "electron_affinity": 2.85}, "gap": 6.58}, "HSE06": {"top": {"ionisation_energy": 9.44, "electron_affinity": 2.97}, "bottom": {"ionisation_energy": 9.44, "electron_affinity": 2.97}, "gap": 6.47}}}, "r²SCAN+rVV10_structure": {"about": "Coordinations are Hoppe's effective ones, with their weighted bond lengths. An anion's charge is Bader's, with its hydrogens'. A face's anions are those down to 1.2 Å under its outer layer of cations.", "space_group_within_0.05_A": "P2/c", "its_cut_leaves_two_like_faces": true, "the_crystal": {"coordination": 6.8, "bond_A": 2.139, "bader_charge_e": 2.67, "anions": ["4 O on 3 cations at 2.11 Å, -1.33 e", "4 O on 4 cations at 2.18 Å, -1.34 e"]}, "layers_of_cations_from_the_top": {"coordination": [4.9, 4.9], "bond_A": [2.049, 2.049], "bader_charge_e": [2.6, 2.6]}, "spacings_between_them_A": [2.401], "their_changes_from_the_crystal's_percent": [-8.5], "each_face's_anions_and_any_foreign_ones_inside": {"top": ["2 O on 2 cations at 1.96 Å, -1.22 e", "2 O on 4 cations at 2.22 Å, -1.38 e"], "bottom": ["2 O on 2 cations at 1.95 Å, -1.22 e", "2 O on 4 cations at 2.22 Å, -1.38 e"]}, "cell_A": [[5.087, 0.464, 0.0], [0.466, 5.087, 0.0], [0.0, 0.0, 18.5]], "fractional_positions": {"O": "0.9823 0.5101 0.6229; 0.4738 0.0122 0.6228; 0.9752 0.0143 0.5259; 0.4807 0.5082 0.5259; 0.4752 0.0142 0.4741; 0.9807 0.5081 0.4741; 0.9736 0.0120 0.3772; 0.4822 0.5099 0.3771", "Zr": "0.7282 0.7611 0.5666; 0.2282 0.7611 0.4334", "Hf": "0.2280 0.2611 0.5632; 0.7280 0.2611 0.4368"}}, "notes_on_the_results": {"doubts": ["This film has left the phase that it was cut from, so its values are those of what it became, and its energy for each area isn't that phase's surface energy. ", "It had left that phase before its lattice was freed."]}, "run_times": ["a crystal's r²SCAN+rVV10 relaxation in VASP, with steps from PET-MAD, 5 runs (12 to 24 atoms): 246 to 776 s each on 16 vCPUs (AMD EPYC, Intel Xeon).", "a search of the faces with the learned potential PET-MAD, 2 runs (12 atoms): 78 to 151 s each on 16 vCPUs (Intel Xeon).", "a film's r²SCAN+rVV10 relaxation in VASP, with steps from PET-MAD, 5 runs (12 atoms): 193 to 734 s each on 8 vCPUs (AMD EPYC, Intel Xeon).", "relaxations with the learned potential PET-MAD, 2 runs (12 atoms): 29 to 41 s each on 8 vCPUs (AMD EPYC).", "a film's single points in VASP, in r²SCAN+rVV10, r²SCAN, PBEsol and the LDA, with Bader's charges by critic2 (12 atoms): 277 s on 8 vCPUs (AMD EPYC).", "a film's one-shot HSE06 single point in VASP, after one in r²SCAN+rVV10 (12 atoms): 104 s on 16 vCPUs (AMD EPYC).", "a film's HSE06 single point in VASP, after one in r²SCAN+rVV10 (12 atoms): 364 s on 16 vCPUs (AMD EPYC).", "a crystal's single points in VASP, in r²SCAN+rVV10, r²SCAN, PBEsol and the LDA, with Bader's charges by critic2 (12 atoms): 170 s on 8 vCPUs (AMD EPYC).", "a crystal's one-shot HSE06 single point in VASP, after one in r²SCAN+rVV10, 3 runs (12 atoms): 130 to 210 s each on 8 vCPUs (AMD EPYC).", "a crystal's HSE06 single point in VASP, after one in r²SCAN+rVV10 (12 atoms): 836 s on 16 vCPUs (AMD EPYC).", "a crystal's single points in VASP, in r²SCAN+rVV10, r²SCAN, PBEsol and the LDA, with Bader's charges by critic2, 2 runs (12 atoms): 169 to 322 s each on 16 vCPUs (AMD EPYC).", "a crystal's HSE06 single point in VASP, after one in r²SCAN+rVV10, 2 runs (12 atoms): 929 to 1,161 s each on 32 vCPUs (AMD EPYC)."]}